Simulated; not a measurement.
{"formula": "Y5IrAg4", "space_group": "P4/mmm", "property": "Mössbauer parameters", "of": {"nucleus": "193Ir"}, "method": {"name": "r²SCAN", "program": "dft", "known_error": "These runs use's own PAW data, which differ from the ground state's."}, "notes": ["Spin–orbit coupling is left out, which can move the gradients at and beside Ir. In our tests it moved some heavy elements' by next to nothing, and Bi's in Bi₂Se₃ by over half."], "caution": "Some of these results are doubtful; see the notes after them.", "values": {"sites": {"Ir": {"isomer_shift_mm_per_s": 1.66, "quadrupole_splitting_mm_per_s": -0.22}}}, "structure": {"cell": {"a": 3.552, "c": 18.225}, "sites": [["Y", "1a", 0, 0, 0], ["Y", "2g", 0, 0, 0.2038], ["Y", "2g", 0, 0, 0.4108], ["Ir", "1d", 0.5, 0.5, 0.5], ["Ag", "2h", 0.5, 0.5, 0.1013], ["Ag", "2h", 0.5, 0.5, 0.3053]], "relaxed_in": "r²SCAN", "starting_structure": "a calculated one from the Alexandria database"}, "ground_state": {"method": "r²SCAN", "program": "dft", "energy_above_hull_meV_per_atom": 23, "magnetic_order": "none"}, "notes_on_the_results": {"notes": ["The parameters are for atoms at rest. Velocities are for the γ ray of 73 keV. The splitting has the sign of eQVzz, for the ground level's tabulated quadrupole moment Q of +751 mb (Stone, IAEA, INDC(NDS)-0833, 2021).", "At Ir, a coarser mesh of k-points changes the quadrupole splitting by 0.08 mm/s.", "So its gradient, in 10²¹ V/m², isn't given as a value: Vzz = −1.45 along c and η = 0.", "By Löwdin's projections in the DFT code, Ir's d orbitals hold 8.17 electrons, and dxy + dx²−y² − (dxz + dyz)/2 − dz² is −0.01, with z along the axis of Vzz. These counts move charge from anions to cations, so they compare only between sites with like neighbours, and to about 0.03 electron. A positive imbalance makes Vzz more positive, but uneven p orbitals, which aren't counted, often outweigh it.", "The isomer shift is against Ir metal, from the density at the nucleus by a straight line that is fitted to the measured shifts of 7 sites. So few sites make the known error itself unsure, and five of them are complex ions, which we calculated in salts of our own choice."]}, "run_times": {"this_property": ["r²SCAN single point with electric field gradients (10 atoms, 1,734 k-points): 3.0 min on 4 vCPUs (Intel Xeon).", "r²SCAN single point with electric field gradients on a coarser k-mesh as a check (10 atoms, 800 k-points): 76 s on 4 vCPUs (Intel Xeon).", "r²SCAN single point (10 atoms, 392 k-points): 29 s on 4 vCPUs (AMD EPYC).", "Together these used 19 vCPU-minutes."]}}